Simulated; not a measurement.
{"formula": "Zr3Ti2Si3", "space_group": "P6_3/mcm", "property": "electric field gradients and quadrupole couplings", "method": {"name": "r²SCAN", "program": "dft", "known_error": "In our tests on 74 crystals, none a known magnet or with a U, 83 quadrupole couplings lay typically 10% from the measured ones, but small ones can be far off, and in four salts with nearly degenerate d orbitals Fe's Mössbauer splittings were mostly 1.6 to 3 times too large."}, "notes": ["The gradients are for atoms at rest. Vzz is the tensor's principal value of largest size. A coupling is the size of eQVzz/h, for the isotope's tabulated quadrupole moment Q (Stone, IAEA, INDC(NDS)-0833, 2021).", "The gradients are those of the magnetic state, whose order, uneven filling of the orbitals or slight distortion can give a site a gradient or an asymmetry that the structure's symmetry forbids. Where it makes a site's atoms differ, the largest is given. An NQR line leaves out the hyperfine field of that order, which would split it."], "caution": "Some of these results are doubtful; see the notes after them.", "values": {"sites": {"Zr": {"Vzz_1e21_V_per_m2": -5.39, "asymmetry": 0.61, "isotope": "91Zr", "quadrupole_coupling_size_MHz": 23.0, "highest_NQR_line_MHz": 6.48}, "Ti": {"Vzz_1e21_V_per_m2": -0.4, "asymmetry": 0.0, "Vzz_axis": "along c (towards a neighbouring Ti)", "isotope": "49Ti", "quadrupole_coupling_size_MHz": 2.42, "highest_NQR_line_MHz": 0.518}, "Si": {"Vzz_1e21_V_per_m2": 2.99, "asymmetry": 0.0}}}, "structure": {"cell": {"a": 7.792, "c": 5.332}, "sites": [["Zr", "6g", 0.2525, 0, 0.25], ["Ti", "4d", "1/3", "2/3", 0], ["Si", "6g", 0.6025, 0, 0.25]], "relaxed_in": "r²SCAN", "starting_structure": "a calculated one from the Materials Project"}, "ground_state": {"method": "r²SCAN", "program": "dft", "energy_above_hull_meV_per_atom": 0, "magnetic_order": "antiferromagnetic"}, "notes_on_the_results": {"notes": ["At Ti, a coarser mesh of k-points changes the gradient by 23%.", "At Zr and Si, a coarser mesh of k-points may change the gradient by up to a quarter, or by 0.04 × 10²¹ V/m² where it is small.", "The remaining notes are on the crystal's structure and ground state.", "Only some starts reach its moments, and DFT often gives such a metal moments that the real one lacks, so this one's may not be real."]}, "run_times": {"this_property": ["r²SCAN single point with electric field gradients, 2 runs (32 atoms, spin-polarised): 59 s (108 k-points) and 60 s (245 k-points) on 16 vCPUs (AMD EPYC)."]}}